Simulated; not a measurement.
{"formula": "NiTi2S4", "space_group": "C2/m", "property": "plasma frequency and Fermi velocity", "method": {"name": "r²SCAN", "program": "The DFT code and BoltzTraP2 26.3.1", "known_error": "In our tests on 28 metals, its plasma frequencies missed the measured ones by 13% in the median and were mostly too high, most of all in the magnets Fe and FeSn, at 1.7 and 2.6 times the measured."}, "notes": ["BoltzTraP2 interpolated the bands from 1334 irreducible k-points. The sums over the Fermi surface are at 300 K, without spin–orbit coupling. The plasma frequency is Drude's, unscreened. All electrons are taken to have one mean free path λ, which isn't calculated. Correlations that make electrons heavier are left out.", "These are the figures of the magnetic order that is given, and can change much with that order.", "The remaining notes are on the crystal's structure and ground state.", "The crystal lies 8 meV per atom above another structure of this formula, one built by analogy with a form of NiZr₂S₄, in space group Cm.", "A real form can lie above another if it is made at high pressure or temperature. DFT can also misrank two forms, as r²SCAN puts rutile above anatase, and hcp Co above bcc.", "Without a U, r²SCAN can turn an insulating sulfide or selenide with moments into a metal, as r²SCAN did GaV₄S₈ in our tests, though most such metals had no gap in HSE06 either.", "r²SCAN can give a metal moments that are too large, or that the real one lacks, and can choose the wrong order."], "values": {"plasma_frequency_eV": 2.07, "rms_fermi_velocity_1e5_m_per_s": 2.94, "resistivity_times_mean_free_path_1e-16_ohm_m2": 36.0, "lowest_plasma_frequency_eV": 1.92, "highest_plasma_frequency_eV": 2.19, "resistivity_times_mean_free_path_along_best_axis_1e-16_ohm_m2": 31.1, "resistivity_times_mean_free_path_along_worst_axis_1e-16_ohm_m2": 40.9, "spin_polarisation_of_current_percent": -21}, "structure": {"cell": {"a": 12.759, "b": 3.411, "c": 5.901, "beta": 117.47}, "sites": [["Ni", "2a", 0, 0, 0], ["Ti", "4i", 0.2575, 0, 0.2641], ["S", "4i", 0.1201, 0, 0.447], ["S", "4i", 0.3757, 0, 0.0382]], "relaxed_in": "r²SCAN", "starting_structure": "a calculated one from the Materials Project"}, "ground_state": {"method": "r²SCAN", "program": "dft", "energy_above_hull_meV_per_atom": 8, "magnetic_order": "ferrimagnetic"}, "notes_on_the_results": {"notes": ["The plasma frequency is 2.19 eV along b, 2.10 at 9° from c and 1.92 at 9° from the normal to the bc plane, with a root mean square of 2.07.", "The resistivity times λ is 31.1 × 10⁻¹⁶ Ω m² along b, 37.6 at 25° from c and 40.9 at 25° from the normal to the bc plane, with a harmonic mean of 36.0.", "The mean plasma frequency is 1.30 eV for the majority spin and 1.61 eV for the minority spin, which add in squares. In these sums the two spins have 0.07 and 0.24 states per eV and atom, with root-mean-square velocities of 3.88 and 2.60 × 10⁵ m/s. With one relaxation time, the current's spin polarisation is 21%, in favour of the minority spin."]}, "run_times": {"this_property": ["r²SCAN single point with band energies, 6 runs (7 atoms, 960 k-points, spin-polarised): from 29 s (bands at 176 k-points) to 67 s (bands at 320 k-points) on 16 vCPUs, summing to 4.6 min.", "BoltzTraP2, band interpolation and Boltzmann transport, 3 runs (7 atoms, 7 bands): from 4 s (176 irreducible k-points) to 9 s (1,334 irreducible k-points) on 4 vCPUs (Intel Xeon), summing to 17 s.", "Together these used 74 vCPU-minutes."]}}